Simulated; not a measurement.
{"formula": "Ca4Al5", "space_group": "P6_3/mmc", "property": "optical response and colour of a metal", "method": {"name": "r²SCAN", "program": "dft", "known_error": "In our tests on 21 metals, its reflectance near 633 nm missed the measured one by 4 percentage points in the median, but by 19 to 28 in copper, TiN and AuAl₂, and in an earlier test by 38 in VN."}, "notes": ["The spectrum is that of independent particles, without local fields or spin–orbit coupling. The free electrons' damping isn't calculated, but taken as 0.1 eV. The transitions between bands are smeared by 0.1 eV, and their lifetimes, which would smooth peaks and dips, are left out.", "A reflectance is a flat surface's at normal incidence, and the colour is that of its mirror reflection in daylight. They and ε are means over polarisations. The film is free-standing and has that mean ε, and the sunlight is AM1.5G. The sphere is far smaller than the wavelength, and a value for a range is a mean over photon energy. The dip is the lowest clear local minimum from 390 to 750 nm, and its place is only rough.", "The lowest plasmon is taken as the first energy at which ε₁ rises through zero with an ε₂ under 2, or under 5 if that zero is sharp. The strongest peak of energy loss can lie far higher. Over 8 eV ε₁ often grazes zero, so the plasmon can be many eV wide, and another zero could have counted. Its energy hasn't been tested against measurement."], "values": {"unscreened_plasma_energy_of_free_electrons_eV": 2.67, "polarisation_of_plasmon_and_onset": "none, as they are those of the mean ε", "lowest_plasmon_eV": 11.97, "interband_onset_eV": null, "reflectance_percent": {"450 nm": 55, "550 nm": 56, "633 nm": 57, "650 nm": 57}, "permittivity_at_633_nm": {"ε1": -2.9, "ε2": 22}, "dip_in_reflectance": {"wavelength_nm": 410, "reflectance_percent": 50}, "interband_ε2": {"0.5 eV": 50, "0.75 eV": 44, "1 eV": 30, "1.25 eV": 29, "1.5 eV": 25, "2 eV": 21, "3 eV": 11, "5 eV": 5.0}, "plasmonic_quality_−ε1/ε2_at_633_nm": 0.14, "colour_CIELAB": {"L*": 80, "a*": 1, "b*": 2, "C*": 2}, "sunlight_absorbed_by_an_opaque_piece_percent": 42, "daylight_through_a_10_nm_film_percent": 25, "width_of_hyperbolic_range_eV": 0.0, "absorption_of_a_small_sphere_in_water_um2_per_um3": {"400 to 700 nm": 18, "700 to 1350 nm": 5.1}, "mean_interband_ε2_from_800_to_2500_nm": 35}, "structure": {"cell": {"a": 5.619, "c": 16.602}, "sites": [["Ca", "4e", 0, 0, 0.1437], ["Ca", "4f", "1/3", "2/3", 0.0678], ["Al", "4f", "1/3", "2/3", 0.6199], ["Al", "6h", 0.4959, 0.9918, 0.25]], "relaxed_in": "r²SCAN", "starting_structure": "a calculated one from the Open Quantum Materials Database"}, "ground_state": {"method": "r²SCAN", "program": "dft", "energy_above_hull_meV_per_atom": 0, "magnetic_order": "none"}, "notes_on_the_results": {"notes": ["The free electrons' plasma energy is 2.67 eV (2.7 across c and 2.6 along c). The mean ε₁ first rises through zero at 0.34 eV, but with an ε₂ of 67 that is too damped to count as a plasmon. The lowest zero that is sharp, or has little loss, is the plasmon at 11.97 eV.", "The mean ε₂ of the transitions between bands is already over 1 at 0.3 eV, the lowest energy that is looked at, so no onset is given. A clear window, in which it stays under 1 just above the plasmon, is looked for only where the plasmon lies under 5 eV.", "At 633 nm, depending on the polarisation, it reflects 56% across c and 61% along c, a contrast of 5 points.", "The absorption of a small sphere of it in water has no strong, clear peak between 0.5 and 5 eV, but rises to 103 μm² per μm³ by 5 eV. The sphere's plasmon needs ε₁ near −3.5 and a small ε₂.", "From 1.23 eV to 1.92 eV, ε₁ is negative for one polarisation and positive for another, and that is the widest of several such stretches. But to count as hyperbolic it has to be larger in size than ε₂ in both, and no such range is 0.05 eV wide. Within that stretch it comes nearest at 1.72 eV, where ε is −5.7 + 22i across c and 9.6 + 26i along c."]}, "run_times": {"this_property": ["r²SCAN single point with independent-particle optics (18 atoms, 192 k-points, 221 bands, k·p interpolation between the k-points): 1.9 min on 4 vCPUs (AMD EPYC)."]}}